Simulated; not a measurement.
{"material": "amorphous SiO₂/largely crystalline HfO₂ with an oxide layer of C, at 10.9×10¹⁴ cations/cm²", "family": "thinner and thicker dipole layers between amorphous silica and largely crystalline hafnia", "design": {"dopant": "C", "codopant": null, "share": 50, "cations": 12}, "added_cations_1e14_per_cm2": {"C": 10.88}, "method": "Learned potentials made this structure. NEP89 quenched the two films, and PET-MAD relaxed them, and then, with every mass set to 25 u, melted the middle of the stack at 5000 K, held it at 3200 K for 4.5 ps, cooled it to 1400 K in 9 ps and then to 100 K, and relaxed it. r²SCAN at 500 eV (PAW, Γ point, dipole correction) then relaxed it for up to 12 steps, towards 0.12 eV/Å. Atoms tagged 0 stayed where the potentials put them, and those tagged 2 moved as one body. The undoped stacks' and crystalline oxides' values were calculated beforehand in the DFT code, with the same PAW files. A threshold shift is the vacuum step of a blank, which is the same stack with a layer of HfO₂, less this stack's. In trials with C alone, at eight cations a cell, no chain of bonds joined the silica to the hafnia in 12 of 16 cells. The shift of such a cell is that of two separate faces with the oxide between them, and not of a bonded gate stack. About half of the carbon was free CO₂. The blank's layer has as many cations as this one. What HSE06 adds to the blank is taken from a blank with eight. No cell was tested for whether bonds still join the silica to the hafnia.", "check_against_measurements": "At this dose the method failed its check. With La, Al and Y, mean shifts from the blank were 0.37 V off, where predicting no shift gives 0.29, though the three came out in the measured order. From the stack with no layer, which wasn't the check's zero, they were 0.20 V off. The measured values were interpolated or scaled from other doses, and the other elements and quantities are unchecked at this one. No measured shift was compared for C.", "limits": "There is no silicon channel, gate metal or fixed charge, and the layer was put at the interface by hand. The potentials have no explicit long-range electrostatics. PET-MAD's energies favour large dipoles more than r²SCAN's do, so it probably exaggerates differences between layers. The slab's free faces can set its gap. The melt's height is fixed by an assumed volume for each oxide, which the added thickness mostly repeats.", "note": "This is one small glass. Its step scatters from glass to glass by 0.6 to 1.2 V, depending on the layer, so only the mean of many is a prediction. A state's shares are as the DFT code divides it among the atoms, and another division would give other shares.", "zero_of_the_shifts": "The blank only adds HfO₂ to HfO₂, which should shift nothing, yet its vacuum step lies 0.41 ± 0.05 V from that of the stack with no layer, for an unknown cause. So the zero of these shifts is unsure by about that much, and those from the blank were mostly more negative than the measured ones.", "r2SCAN": {"vacuum_step_hafnia_less_silica_eV": -0.319, "slab_gap_eV": 4.352, "highest_filled_state_shares": {"Si": 0.0, "O": 0.95, "Hf": 0.05, "C": 0.0}, "lowest_empty_state_shares": {"Si": 0.3, "O": 0.67, "Hf": 0.0, "C": 0.04}, "threshold_shift_V": -1.407, "largest_force_left_eV_per_angstrom": 0.403, "dopants": {"C": {"effective_coordination_number": 2.07, "oxygen_bond_angstrom": 1.171, "share_of_its_oxygens_on_Si": 0.0, "share_of_its_oxygens_on_Hf": 0.2}}, "Si_O_Si_bridges": 48, "oxygens_on_one_Si": 0, "O_O_bonds": 0}, "structure_from_the_learned_potentials": {"cell_angstrom": [10.5, 10.5, 32.0], "elements": "Si Si O O O O Si Si O Si Si Si O O Si O O O O O Si Si Si O Si Si O O Si Si O Si O O O O O Si Si O O O O O O O O O O O Si O Si O O O Si O O O Si O O O O O O O O Si Si O O O O O O O O Hf Hf O Hf Hf O O Hf O O Hf Hf O O O Hf O O O O O O O Hf O O Hf Hf Hf Hf O O Hf Hf O O O Hf Hf O O O O O O Hf O O Hf Hf O O O O Hf O O Hf O O O Hf O Hf O O O O O O C O C O C O C C O O O C O O O C O C O O O O C O O C O O C C O", "tags": "010100010111011111010101011000001110111100011011101101011010000110011010122222112222222112211212121211111112222112212221112122121212211111221111111111111111111111111111111111111111", "positions_angstrom": [[0.085, 1.847, 6.19], [1.038, 8.123, 9.221], [5.733, 1.923, 8.852], [1.299, 2.667, 11.2], [9.48, 2.924, 5.559], [9.494, 8.159, 6.13], [8.336, 3.964, 6.186], [1.397, 8.644, 12.299], [6.788, 7.422, 5.9], [2.91, 2.884, 11.272], [6.918, 1.822, 9.924], [3.823, 10.435, 12.372], [6.843, 3.628, 5.611], [3.451, 6.522, 11.025], [4.629, 7.644, 10.996], [3.062, 4.282, 12.192], [5.878, 7.011, 11.787], [10.34, 8.962, 12.704], [8.656, 5.58, 6.081], [8.227, 7.361, 12.855], [0.212, 9.227, 6.481], [0.129, 3.796, 11.147], [4.4, 2.756, 8.457], [9.397, 3.459, 12.154], [8.275, 7.118, 6.562], [8.768, 7.284, 9.656], [1.422, 8.781, 10.66], [4.267, 8.167, 5.118], [3.259, 9.254, 5.869], [3.869, 7.798, 8.237], [1.657, 8.867, 5.758], [5.261, 3.991, 5.872], [7.236, 2.086, 13.038], [8.053, 6.117, 10.538], [1.834, 7.114, 12.787], [4.216, 2.88, 5.247], [2.386, 9.818, 12.939], [6.702, 0.594, 12.572], [7.323, 6.315, 11.99], [3.603, 3.195, 9.814], [1.594, 2.156, 5.641], [10.28, 0.24, 5.994], [2.362, 7.375, 8.665], [4.933, 7.886, 9.436], [4.27, 9.141, 11.491], [8.092, 7.309, 8.182], [8.392, 1.553, 9.287], [3.516, 1.443, 11.77], [7.086, 3.222, 10.739], [3.715, 9.208, 7.439], [7.766, 3.41, 12.208], [8.649, 8.635, 10.605], [5.203, 6.975, 5.798], [0.705, 9.09, 15.581], [8.313, 3.641, 7.766], [7.866, 9.985, 12.839], [8.782, 8.775, 12.247], [0.012, 2.103, 7.791], [10.354, 7.035, 9.422], [4.516, 6.73, 7.237], [3.172, 1.799, 5.918], [5.078, 5.465, 5.172], [3.427, 1.845, 7.529], [0.853, 5.24, 11.38], [9.986, 3.774, 9.682], [3.462, 0.288, 5.361], [4.916, 3.97, 7.484], [5.228, 0.238, 13.216], [6.523, 0.646, 10.956], [9.313, 2.744, 8.66], [2.312, 5.77, 11.901], [0.502, 9.185, 8.099], [0.353, 2.51, 23.019], [4.265, 4.267, 25.069], [1.788, 2.512, 26.826], [4.598, 6.017, 26.88], [9.847, 2.51, 26.881], [1.789, 6.014, 26.827], [2.88, 2.51, 23.219], [9.339, 6.004, 21.597], [3.155, 9.514, 25.353], [7.037, 9.515, 26.825], [5.742, 7.763, 26.455], [0.491, 4.259, 26.456], [4.265, 0.765, 25.07], [1.737, 7.764, 24.868], [0.49, 7.76, 26.455], [8.904, 3.363, 14.947], [2.835, 0.858, 21.239], [0.493, 0.76, 26.456], [8.406, 9.513, 25.353], [2.517, 7.355, 21.01], [2.879, 6.047, 23.182], [9.517, 0.761, 25.068], [4.116, 2.54, 21.574], [6.988, 7.76, 24.868], [5.287, 3.472, 15.108], [1.788, 9.512, 26.826], [0.337, 9.508, 23.042], [7.039, 6.015, 26.828], [8.092, 0.807, 21.258], [5.053, 7.796, 21.399], [6.731, 4.257, 22.728], [3.424, 7.778, 16.46], [7.817, 5.902, 15.943], [1.397, 7.749, 22.752], [1.46, 4.268, 22.735], [3.154, 6.016, 25.354], [5.74, 0.763, 26.456], [4.597, 9.513, 26.88], [7.035, 2.512, 26.825], [4.18, 9.71, 21.474], [9.34, 9.51, 21.63], [9.848, 6.011, 26.878], [1.737, 4.263, 24.87], [2.838, 4.218, 21.28], [8.404, 2.51, 25.354], [8.405, 6.011, 25.353], [4.595, 2.516, 26.882], [8.125, 9.547, 23.232], [5.59, 2.53, 23.003], [0.025, 0.745, 21.218], [9.515, 4.259, 25.07], [8.15, 2.52, 23.221], [3.155, 2.515, 25.353], [6.987, 0.762, 24.869], [0.028, 4.283, 21.229], [5.74, 4.264, 26.457], [9.395, 2.527, 21.616], [6.985, 4.264, 24.87], [8.135, 5.982, 23.213], [1.738, 0.765, 24.868], [9.516, 7.762, 25.066], [6.613, 7.79, 22.764], [5.617, 5.965, 22.988], [0.328, 6.016, 23.031], [6.733, 0.806, 22.732], [5.325, 4.246, 21.151], [4.266, 7.765, 25.067], [9.847, 9.51, 26.88], [1.462, 0.762, 22.713], [4.247, 2.727, 19.068], [4.146, 5.888, 21.545], [2.87, 9.436, 23.051], [3.297, 5.467, 16.327], [7.969, 7.784, 21.31], [7.238, 4.865, 12.724], [10.479, 0.727, 15.056], [0.51, 5.793, 17.207], [1.549, 1.614, 18.3], [10.448, 7.776, 21.253], [7.82, 6.672, 18.824], [5.826, 6.488, 14.914], [6.824, 6.194, 15.42], [8.689, 1.273, 18.428], [3.356, 6.625, 16.398], [4.969, 3.507, 18.581], [1.878, 0.778, 17.57], [8.992, 9.605, 19.184], [6.867, 7.149, 18.401], [8.82, 0.198, 18.809], [9.708, 3.917, 17.599], [1.206, 2.453, 19.024], [5.952, 10.107, 17.791], [8.258, 2.547, 15.454], [6.463, 9.344, 15.662], [6.19, 9.728, 16.719], [3.203, 2.499, 14.811], [5.33, 0.839, 21.142], [7.604, 1.736, 15.963], [3.751, 6.635, 19.377], [4.242, 2.995, 14.95], [8.086, 4.224, 21.251], [8.797, 6.178, 19.236], [3.21, 7.645, 19.888], [5.614, 9.61, 22.978], [5.677, 4.262, 18.085], [0.354, 10.159, 15.309], [10.362, 4.851, 17.391], [3.369, 8.868, 19.617]]}, "structure_after_r2SCAN": {"cell_angstrom": [10.5, 10.5, 32.0], "elements": "Si Si O O O O Si Si O Si Si Si O O Si O O O O O Si Si Si O Si Si O O Si Si O Si O O O O O Si Si O O O O O O O O O O O Si O Si O O O Si O O O Si O O O O O O O O Si Si O O O O O O O O Hf Hf O Hf Hf O O Hf O O Hf Hf O O O Hf O O O O O O O Hf O O Hf Hf Hf Hf O O Hf Hf O O O Hf Hf O O O O O O Hf O O Hf Hf O O O O Hf O O Hf O O O Hf O Hf O O O O O O C O C O C O C C O O O C O O O C O C O O O O C O O C O O C C O", "tags": "010100010111011111010101011000001110111100011011101101011010000110011010122222112222222112211212121211111112222112212221112122121212211111221111111111111111111111111111111111111111", "positions_angstrom": [[0.085, 1.847, 6.19], [1.038, 8.121, 9.218], [5.733, 1.923, 8.852], [1.314, 2.642, 11.22], [9.48, 2.924, 5.559], [9.494, 8.159, 6.13], [8.336, 3.964, 6.186], [1.412, 8.627, 12.3], [6.788, 7.422, 5.9], [2.926, 2.866, 11.285], [6.92, 1.814, 9.927], [3.852, 10.414, 12.379], [6.843, 3.628, 5.611], [3.475, 6.493, 11.024], [4.648, 7.622, 10.996], [3.072, 4.262, 12.208], [5.9, 6.991, 11.783], [10.36, 8.933, 12.72], [8.656, 5.58, 6.081], [8.247, 7.336, 12.863], [0.212, 9.227, 6.481], [0.14, 3.768, 11.166], [4.4, 2.756, 8.457], [9.418, 3.436, 12.191], [8.275, 7.118, 6.562], [8.774, 7.271, 9.656], [1.427, 8.771, 10.661], [4.267, 8.167, 5.118], [3.259, 9.254, 5.869], [3.869, 7.798, 8.237], [1.657, 8.867, 5.758], [5.261, 3.991, 5.872], [7.269, 2.063, 13.073], [8.074, 6.101, 10.543], [1.855, 7.097, 12.777], [4.216, 2.88, 5.247], [2.412, 9.796, 12.931], [6.731, 0.578, 12.582], [7.343, 6.292, 11.996], [3.61, 3.181, 9.824], [1.594, 2.156, 5.641], [10.28, 0.24, 5.994], [2.362, 7.375, 8.665], [4.934, 7.878, 9.435], [4.302, 9.121, 11.498], [8.092, 7.309, 8.182], [8.389, 1.551, 9.279], [3.539, 1.43, 11.794], [7.096, 3.198, 10.766], [3.715, 9.208, 7.439], [7.783, 3.386, 12.233], [8.659, 8.616, 10.616], [5.203, 6.975, 5.798], [1.022, 9.417, 15.726], [8.313, 3.641, 7.766], [7.889, 9.963, 12.845], [8.805, 8.749, 12.258], [0.012, 2.103, 7.791], [10.361, 7.025, 9.421], [4.516, 6.73, 7.237], [3.172, 1.799, 5.918], [5.078, 5.465, 5.172], [3.427, 1.845, 7.529], [0.873, 5.211, 11.383], [9.984, 3.747, 9.708], [3.462, 0.288, 5.361], [4.916, 3.97, 7.484], [5.256, 0.215, 13.226], [6.541, 0.639, 10.969], [9.313, 2.744, 8.66], [2.33, 5.75, 11.899], [0.502, 9.185, 8.099], [0.419, 2.815, 23.574], [4.319, 4.574, 25.629], [1.843, 2.819, 27.386], [4.652, 6.324, 27.44], [9.902, 2.816, 27.441], [1.843, 6.321, 27.387], [2.94, 2.814, 23.774], [9.429, 6.307, 22.163], [3.209, 9.821, 25.914], [7.092, 9.822, 27.385], [5.797, 8.07, 27.015], [0.545, 4.566, 27.016], [4.319, 1.072, 25.63], [1.791, 8.071, 25.428], [0.544, 8.067, 27.015], [8.578, 3.586, 15.235], [2.92, 1.158, 21.805], [0.548, 1.067, 27.016], [8.46, 9.82, 25.913], [2.622, 7.705, 21.568], [2.942, 6.363, 23.729], [9.572, 1.068, 25.628], [4.198, 2.841, 22.151], [7.042, 8.067, 25.428], [5.296, 3.418, 15.206], [1.843, 9.819, 27.386], [0.401, 9.821, 23.591], [7.093, 6.322, 27.388], [8.174, 1.106, 21.812], [5.166, 8.098, 21.946], [6.805, 4.562, 23.285], [3.564, 7.606, 16.973], [8.06, 6.528, 16.301], [1.474, 8.058, 23.311], [1.536, 4.577, 23.295], [3.208, 6.323, 25.914], [5.794, 1.07, 27.016], [4.651, 9.82, 27.44], [7.089, 2.819, 27.385], [4.262, 10.002, 22.046], [9.423, 9.815, 22.184], [9.902, 6.318, 27.438], [1.792, 4.57, 25.43], [2.925, 4.523, 21.85], [8.458, 2.817, 25.914], [8.459, 6.318, 25.913], [4.649, 2.823, 27.442], [8.191, 9.842, 23.772], [5.656, 2.833, 23.569], [0.12, 1.06, 21.752], [9.569, 4.566, 25.63], [8.211, 2.825, 23.771], [3.209, 2.822, 25.913], [7.041, 1.069, 25.429], [0.116, 4.59, 21.788], [5.794, 4.571, 27.017], [9.472, 2.836, 22.178], [7.039, 4.572, 25.43], [8.196, 6.304, 23.76], [1.792, 1.072, 25.429], [9.57, 8.069, 25.626], [6.701, 8.087, 23.314], [5.68, 6.266, 23.549], [0.394, 6.327, 23.593], [6.807, 1.105, 23.289], [5.412, 4.544, 21.703], [4.32, 8.072, 25.627], [9.902, 9.818, 27.44], [1.535, 1.071, 23.27], [4.448, 2.957, 19.628], [4.228, 6.191, 22.101], [2.935, 9.741, 23.611], [3.606, 5.298, 17.228], [8.059, 8.086, 21.838], [7.258, 4.846, 12.73], [10.673, 1.042, 15.334], [0.644, 6.267, 17.334], [1.556, 1.874, 19.034], [10.541, 8.082, 21.804], [8.006, 7.024, 19.381], [6.068, 6.558, 15.1], [7.065, 6.544, 15.697], [9.038, 1.717, 19.046], [3.585, 6.457, 17.117], [5.335, 3.574, 19.172], [1.627, 0.895, 18.42], [9.162, 9.989, 19.693], [7.067, 7.552, 18.976], [9.089, 0.619, 19.39], [10.067, 4.243, 17.706], [1.467, 2.865, 19.624], [6.062, 10.636, 18.428], [8.159, 2.633, 15.749], [6.268, 9.365, 16.497], [6.157, 9.995, 17.464], [3.271, 2.304, 14.982], [5.414, 1.132, 21.709], [7.733, 1.683, 16.268], [3.827, 6.932, 19.933], [4.283, 2.863, 15.093], [8.169, 4.538, 21.81], [8.971, 6.463, 19.743], [3.311, 7.963, 20.436], [5.68, 9.909, 23.548], [6.193, 4.154, 18.669], [0.603, 10.479, 15.527], [10.606, 5.255, 17.52], [3.494, 9.178, 20.147]]}, "run_times": ["melt and quench of 2 cells with the learned potential PET-MAD, 64 runs (180 atoms): 2,877 to 6,051 s each on 4 vCPUs (AMD EPYC, Intel Xeon).", "r²SCAN relaxation, 117 runs (180 atoms): 285 to 1,718 s each on 16 vCPUs (AMD EPYC, Intel Xeon).", "HSE06 single point, 3 runs (180 atoms): 545 to 676 s each on 16 vCPUs (AMD EPYC).", "r²SCAN relaxation, 4 runs (180 atoms): 902 to 1,943 s each on 16 vCPUs (AMD EPYC, Intel Xeon)."]}